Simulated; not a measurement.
{"formula": "Y6RuRh5", "space_group": "Cmmm", "property": "optical response and colour of a metal", "method": {"name": "r²SCAN", "program": "dft", "known_error": "In our tests on 21 metals, its reflectance near 633 nm missed the measured one by 4 percentage points in the median, but by 19 to 28 in copper, TiN and AuAl₂, and in an earlier test by 38 in VN."}, "notes": ["The spectrum is that of independent particles, without local fields or spin–orbit coupling. The free electrons' damping isn't calculated, but taken as 0.1 eV. The transitions between bands are smeared by 0.1 eV, and their lifetimes, which would smooth peaks and dips, are left out.", "A reflectance is a flat surface's at normal incidence, and the colour is that of its mirror reflection in daylight. They and ε are means over polarisations. The film is free-standing and has that mean ε, and the sunlight is AM1.5G. The sphere is far smaller than the wavelength, and a value for a range is a mean over photon energy. The dip is the lowest clear local minimum from 390 to 750 nm, and its place is only rough.", "The lowest plasmon is taken as the first energy at which ε₁ rises through zero with an ε₂ under 2, or under 5 if that zero is sharp. The strongest peak of energy loss can lie far higher. Over 8 eV ε₁ often grazes zero, so the plasmon can be many eV wide, and another zero could have counted. Its energy hasn't been tested against measurement."], "values": {"unscreened_plasma_energy_of_free_electrons_eV": 4.41, "least_unscreened_plasma_energy_over_polarisations_eV": 4.31, "polarisation_of_plasmon_and_onset": "none, as they are those of the mean ε", "lowest_plasmon_eV": 10.55, "interband_onset_eV": null, "reflectance_percent": {"450 nm": 35, "550 nm": 42, "633 nm": 54, "650 nm": 56}, "permittivity_at_633_nm": {"ε1": -4.4, "ε2": 9.8}, "dip_in_reflectance": {"wavelength_nm": 420, "reflectance_percent": 35}, "interband_ε2": {"0.5 eV": 74, "0.75 eV": 48, "1 eV": 33, "1.25 eV": 19, "1.5 eV": 14, "2 eV": 9.3, "3 eV": 8.8, "5 eV": 9.5}, "plasmonic_quality_−ε1/ε2_at_633_nm": 0.45, "colour_CIELAB": {"L*": 72, "a*": 6, "b*": 11, "C*": 12}, "sunlight_absorbed_by_an_opaque_piece_percent": 40, "daylight_through_a_10_nm_film_percent": 44, "width_of_hyperbolic_range_eV": 0.0, "absorption_of_a_small_sphere_in_water_um2_per_um3": {"400 to 700 nm": 23, "700 to 1350 nm": 6.2}, "mean_interband_ε2_from_800_to_2500_nm": 35}, "structure": {"cell": {"a": 4.823, "b": 14.459, "c": 6.83}, "sites": [["Y", "4k", 0, 0, 0.2485], ["Y", "8n", 0, 0.3341, 0.2492], ["Ru", "2b", 0.5, 0, 0], ["Rh", "2c", 0.5, 0, 0.5], ["Rh", "4i", 0, 0.1666, 0], ["Rh", "4j", 0, 0.1674, 0.5]], "relaxed_in": "r²SCAN", "starting_structure": "a calculated one from the Alexandria database"}, "ground_state": {"method": "r²SCAN", "program": "dft", "energy_above_hull_meV_per_atom": 0, "magnetic_order": "none"}, "notes_on_the_results": {"notes": ["The free electrons' plasma energy is 4.41 eV (4.4 along a, 4.3 along b and 4.5 along c). The mean ε₁ first rises through zero at 2.37 eV, but with an ε₂ of 8.6 that is too damped to count as a plasmon. The lowest zero that is sharp, or has little loss, is the plasmon at 10.55 eV.", "Up to 8 eV, the mean ε₂ of the transitions between bands has a local peak of 12 at 4.6 eV. It is already over 1 at 0.3 eV, the lowest energy that is looked at, so no onset is given. A clear window, in which it stays under 1 just above the plasmon, is looked for only where the plasmon lies under 5 eV.", "Between 0.5 and 5 eV, a small sphere of it in water absorbs with its most prominent peak at 2.42 eV, where its cross-section for each volume is 25 μm² per μm³ and ε is 0.17 + 8.3i for the polarisation that absorbs most. By 5 eV that cross-section has risen further, to 55. The sphere's plasmon needs ε₁ near −3.5 and a small ε₂."]}, "run_times": {"this_property": ["r²SCAN single point with independent-particle optics (12 atoms, 270 k-points, 135-point k-mesh for the optics, 214 bands, k·p interpolation between the k-points): 2.9 min on 4 vCPUs (AMD EPYC)."]}}